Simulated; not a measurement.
{"formula": "ZnSiF6", "space_group": "P-31c", "property": "elastic stiffness", "method": {"name": "r²SCAN, from the stresses under strains of about 1% with the atoms relaxed, at 0 K", "program": "dft", "known_error": "In our tests of r²SCAN on semiconductors and insulators without moments, the bulk modulus was typically 6% from the measured one (167 crystals), and the shear modulus 4%, mostly too high (57)."}, "notes": ["The constants are the independent ones, in Voigt's notation, with x along a and y in the plane of a and b.", "The first three moduli are a polycrystal's, as Hill's means of Reuss's and Voigt's bounds, and they give the sound speeds and the Debye temperature. The hydrostatic bulk modulus is a single crystal's, in the limit of zero pressure. The minimum conductivity is Cahill's estimate of what vibrations alone would carry in the same solid fully disordered, at high temperature, and isn't the crystal's.", "An elastically stable crystal can still have unstable vibrations.", "The remaining notes are on the crystal's structure and ground state.", "The gap of a halide in r²SCAN is typically 25 to 35% too narrow, by our tests."], "caution": "The crystal's structure or ground state is in some doubt; see the notes after the results.", "values": {"bulk_modulus_GPa": 51.3, "shear_modulus_GPa": 40.0, "young_modulus_GPa": 95.3, "poisson_ratio": 0.19, "elastically_stable": true, "elastic_constants_GPa": {"C11": 88.8, "C12": 18.8, "C13": 29.6, "C33": 144, "C44": 47.1, "C15": -11.7}, "density_g_per_cm3": 4.02, "hydrostatic_bulk_modulus_GPa": 49.6, "bulk_modulus_bounds_GPa": [49.6, 53.1], "shear_modulus_bounds_GPa": [37.9, 42.1], "universal_anisotropy_index": 0.62, "bulk_over_shear_modulus": 1.28, "young_moduli_along_x_y_z_GPa": [76.8, 76.8, 128], "linear_compressibilities_along_x_y_z_per_TPa": [8.33, 8.33, 3.51], "longitudinal_sound_speed_km_per_s": 5.1, "transverse_sound_speed_km_per_s": 3.15, "mean_sound_speed_km_per_s": 3.48, "debye_temperature_K": 470, "minimum_lattice_thermal_conductivity_W_per_m_K": 1.3}, "structure": {"cell": {"a": 4.743, "c": 8.795}, "sites": [["Zn", "2c", "1/3", "2/3", 0.25], ["Si", "2b", 0, 0, 0], ["F", "12i", 0.0194, 0.3008, 0.1113]], "relaxed_in": "r²SCAN", "starting_structure": "a calculated one from the Alexandria database"}, "ground_state": {"method": "r²SCAN", "program": "dft", "energy_above_hull_meV_per_atom": 13, "magnetic_order": "none"}, "notes_on_the_results": {"notes": ["The remaining notes are on the crystal's structure and ground state.", "The crystal lies 13 meV per atom above another structure of this formula, one built by analogy with a form of ZnSnF₆, in space group R-3."]}, "run_times": {"this_property": ["r²SCAN relaxation in a fixed cell for the elastic constants, 5 runs (16 atoms, 144 k-points): from 5 s (1 step) to 15 s (4 steps) on 16 vCPUs (AMD EPYC), summing to 54 s."]}}